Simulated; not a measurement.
{"property": "binding energies and charge levels of a defect pair", "host": "silicon", "formula": "Si", "space_group": "Fd-3m", "defect": "P on a site of Si next to an interstitial H", "symbol": "P_Si–H_i", "method": "The defects' values and the gaps are calculated by DFT, and not measured. The main ones are the hybrid HSE06's, with r²SCAN's beside them where those were obtained. The program is the DFT code, a plane-wave PAW code, at 420 eV, with one mean-value k-point in each supercell. In every functional the cell is held at r²SCAN's lattice, and the host's sites and the distances between them are r²SCAN's. At each charge r²SCAN relaxed many starts in the small cell (sites, bonds made or broken, spins and random moves), and the best of those in the main cell. HSE06 then relaxed the best few at the charges that might be stable, with further starts where a carrier might settle on one atom. In the main cell the lowest states' energies add r²SCAN's change from that k-point to a 2×2×2 mesh. Charged cells have Kumagai and Oba's correction (Phys. Rev. B 89, 195205), by our own code, with the static permittivity. Band edges are the perfect crystal's in the same functional, a hybrid's from a coarse mesh plus r²SCAN's change to a fine one, and they aren't shifted to the measured gap. As a check of the size, r²SCAN's lowest structures were relaxed again in the large cell. There is no spin–orbit coupling, dispersion term or vibrational energy. Each run's spin is collinear and fixed. Open shells with no net spin were tried only on dangling bonds in a covalent crystal, or where some moments had turned over by themselves. Holes on separate anions were mostly tried only with parallel spins, so their net spin is undecided.", "known_error": "Against 60 measured levels of pairs, most of them in Si and none a deep one in an oxide, this method's HSE06 missed by 0.09 eV on average and by at most 0.42, so close levels or spins may be in the wrong order, and 14 of the 60 came out metastable or at or beyond a band's edge. Against 18 measured binding energies HSE06 missed by 0.21 eV on average and by at most 0.74, nearly always binding too strongly. Other functionals' values weren't checked against measurements. Levels in wide-gap oxides and nitrides are probably less sure, since they move with the share of exact exchange. The large cell moved about 95% of r²SCAN's levels and bindings by 0.09 eV or less, though it tends to move a layered host's further. Searching 61 defects again, with three times the random moves, found a lower state in HSE06 for 5 of them, by 0.2 to 0.5 eV, and at 7 of 183 stable charges.", "definitions": "The two parts are nearest neighbours of their kinds of site, and an interstitial lies beside its partner or on an atom beside it. A binding energy is the separate parts' energy less the pair's, so it's positive where they attract. At a fixed charge the parts share it in the cheapest way that their counted states allow, which may leave a hole (h⁺) or an electron (e⁻) to the crystal. At a given Fermi level each has its own stable charge, and electrons come and go at that level. A neutral defect is the lowest of its neutral state and its charged ones with their carriers given to the crystal, at the band's edge or self-trapped. Each charge has the lowest sites, shape and spin that were found for it, so a level may join states on unlike sites. Levels are thermodynamic. Stable charges, structures and unlabelled values are HSE06's. A level at or just beyond an edge is of a localised state, and may lie inside the real gap, above all where HSE06's is too narrow. Another functional's values are for the same charges, from its own valence band, and may lie outside its own gap. They're left out where no such state was obtained in it, or its lowest isn't counted. A state isn't counted if a carrier has over 30% of its weight spread on the far half of the atoms, so shallow, hydrogen-like levels are missing, and such a donor or acceptor shows as charged across the gap. Nor is one in which the host breaks down at an extreme charge, by joining its anions with more holes than the parts bring or by further atoms leaving their sites, though most that have a milder charge's shape do count, as do most pairs with v_O at +2. Such states weren't searched in full. A state's energy is its cell's less the perfect cell's, with its electrons exchanged at the valence band's top and no reservoir for its atoms. Its nearest atoms are in Å from its middle. An atom's moment is the spin in its share of the cell, which can be a neighbour's dangling bond's. A small v is a vacancy.", "notes_with_values_in_HSE06_unless_they_name_another_method": [], "band_gap_eV": {"HSE06": 1.14, "r2SCAN": 0.77}, "binding_energies": {"at_fixed_charge": [{"reaction": "P_Si(+1) + H_i(+1) → P_Si–H_i(+2)", "binding_eV": {"HSE06": -0.36, "r2SCAN": -0.35, "r2SCAN_in_the_large_cell": -0.35}}, {"reaction": "P_Si(+1) + H_i(-1) → P_Si–H_i(0)", "binding_eV": {"HSE06": 0.95, "r2SCAN": 0.9, "r2SCAN_in_the_large_cell": 0.89}}], "by_fermi_level_in_HSE06": [{"fermi_level": "the valence band's top", "reaction": "P_Si(+1) + H_i(+1) → P_Si–H_i(+2)", "binding_eV": {"HSE06": -0.36}}, {"fermi_level": "mid-gap", "reaction": "P_Si(+1) + H_i(+1) + 2 e⁻ → P_Si–H_i(0)", "binding_eV": {"HSE06": 0.5}}, {"fermi_level": "the conduction band's bottom", "reaction": "P_Si(+1) + H_i(-1) → P_Si–H_i(0)", "binding_eV": {"HSE06": 0.95}}], "between_neutral_defects_in_HSE06": {"binding_eV": {"HSE06": 1.45}, "with_their_carriers_in_the_crystal": ["P_Si(+1)"]}}, "stable_charges_in_HSE06": [2, 0], "charge_transition_levels": [{"transition": "(+2/0)", "above_valence_band_eV": {"HSE06": 0.14, "r2SCAN": -0.07, "r2SCAN_in_the_large_cell": -0.07}, "below_conduction_band_in_HSE06_eV": 1.0}], "levels_of_metastable_charges_between": [{"transition": "(+2/+1)", "above_valence_band_eV": {"HSE06": 0.45, "r2SCAN": 0.16}, "below_conduction_band_in_HSE06_eV": 0.69}], "parts_alone": {"P_Si": {"stable_charges_in_HSE06": [1], "charge_transition_levels": []}, "H_i": {"stable_charges_in_HSE06": [1, -1], "charge_transition_levels": [{"transition": "(+1/-1)", "above_valence_band_eV": {"HSE06": 0.8, "r2SCAN": 0.56, "r2SCAN_in_the_large_cell": 0.56}, "below_conduction_band_in_HSE06_eV": 0.35}], "levels_of_metastable_charges_between": [{"transition": "(+1/0)", "above_valence_band_eV": {"HSE06": 0.95, "r2SCAN": 0.62, "r2SCAN_in_the_large_cell": 0.59}, "below_conduction_band_in_HSE06_eV": 0.2}, {"transition": "(0/-1)", "above_valence_band_eV": {"HSE06": 0.64, "r2SCAN": 0.5, "r2SCAN_in_the_large_cell": 0.52}, "below_conduction_band_in_HSE06_eV": 0.5}]}}, "states": [{"method": "HSE06, with r²SCAN's change to the finer mesh in its energy", "charge": 2, "stable_for_fermi_levels_eV": [0.0, 0.14], "net_spin_μB": 0, "structure": "One H lies between the sites, with 2 Si at 1.57 to 1.63 Å. One P lies on a 4-fold site of Si, with 4 Si at 2.31 to 2.36 Å and 1 H at 2.84 Å. Those two atoms are 2.84 Å apart. Of the host's other atoms, these have drawn apart: Si–Si from 2.36 to 3.15 Å.", "energy_eV": {"HSE06": -135.173}, "of_which_Kumagai_Oba_correction_eV": 0.429, "nearest_atoms": ["H -1.00 0.99 0.23", "P 1.00 -0.99 -0.23", "Si -0.21 0.21 1.34", "Si -2.03 2.04 -0.47", "Si 2.33 -2.33 1.15", "Si -0.43 -2.29 -1.58", "Si 2.30 0.43 -1.58", "Si -3.23 0.42 -1.65", "Si -0.41 3.23 -1.65", "Si -1.82 -1.01 2.54", "Si 1.01 1.82 2.54", "Si -3.20 3.21 1.18"], "next_state_found": {"method": "HSE06", "higher_by_eV": {"HSE06": 0.52}, "net_spin_μB": 0, "structure": "One H lies between the sites, with 1 P at 1.45 Å and 1 Si at 1.87 Å. One P lies 0.39 Å from a 4-fold site of Si, with 1 H at 1.45 Å and 3 Si at 2.33 Å. Those two atoms are 1.45 Å apart."}}, {"method": "HSE06, with r²SCAN's change to the finer mesh in its energy", "charge": 1, "stable_for_fermi_levels_eV": null, "net_spin_μB": 1, "structure": "One H lies between the sites, with 1 P at 1.61 Å and 1 Si at 1.66 Å. One P lies 0.49 Å from a 4-fold site of Si, with 1 H at 1.61 Å and 3 Si at 2.29 to 2.30 Å. Those two atoms are 1.61 Å apart. Its largest moments, in μB, are 0.31 on P, 0.22 on Si and 0.14 on H.", "energy_eV": {"HSE06": -134.719}, "of_which_Kumagai_Oba_correction_eV": 0.113}, {"method": "HSE06, with r²SCAN's change to the finer mesh in its energy", "charge": 0, "stable_for_fermi_levels_eV": [0.14, 1.14], "net_spin_μB": 0, "structure": "One P lies on a 4-fold site of Si, with 4 Si at 2.31 to 2.93 Å. One H lies between the sites, with 1 Si at 1.55 Å. Those two atoms are 4.48 Å apart.", "energy_eV": {"HSE06": -134.891}, "of_which_Kumagai_Oba_correction_eV": 0, "nearest_atoms": ["P -1.29 -1.29 -1.30", "H 1.29 1.29 1.30", "Si 0.40 0.40 0.40", "Si -2.66 -0.03 -2.66", "Si -0.03 -2.66 -2.66", "Si -2.66 -2.66 -0.03", "Si 2.79 0.02 2.78", "Si 0.02 2.79 2.78", "Si 2.79 2.79 0.02", "Si 1.45 -1.39 1.45", "Si -1.39 1.45 1.45", "Si 1.45 1.45 -1.39", "Si 1.40 1.40 4.11", "Si 4.12 1.40 1.39", "Si 1.40 4.12 1.39"], "next_state_found": {"method": "HSE06", "higher_by_eV": {"HSE06": 0.44}, "net_spin_μB": 0, "structure": "One H lies between the sites, with 1 Si at 1.48 Å. One P lies between the sites, with 1 H at 2.22 Å and 3 Si at 2.26 to 2.27 Å. A 4-fold site of Si is empty, 1.13 Å from the H and 1.09 Å from the P. Those two atoms are 2.22 Å apart."}}], "search": {"charges_tried": [-2, -1, 0, 1, 2, 3, 4], "r2SCAN_relaxations_in_the_small_cell": 349, "r2SCAN_relaxations_in_the_main_cell": 27, "HSE06_relaxations": 10}, "host_crystal": {"lattice": "relaxed in r²SCAN", "primitive_cell_Å": ["0.0000 2.7221 -2.7221", "-2.7221 -2.7221 0.0000", "0.0000 2.7221 2.7221"], "atoms_Å": ["Si -2.0415 0.6805 -2.0416", "Si -0.6805 2.0416 2.0416"], "static_permittivity_in_r2SCAN_xx_yy_zz": [11.7, 11.7, 11.7], "supercells": {"small": {"atoms": 64, "nearest_image_Å": 10.9}, "main": {"atoms": 216, "nearest_image_Å": 16.3, "matrix": [[-3, -6, -3], [-3, 0, 3], [-3, 0, -3]], "k_point": [0.23, -0.23, -0.25]}, "large": {"atoms": 512, "nearest_image_Å": 21.8}}}, "run_times": ["search of many r²SCAN relaxations, four at a time, in the small cell, 11 runs (64 to 65 atoms): 422 to 917 s each on 16 vCPUs (AMD EPYC).", "r²SCAN relaxation, in the main cell, 28 runs: 70 to 412 s each on 8 vCPUs (AMD EPYC).", "HSE06 band edges, in the primitive cell (2 atoms): 7 s on 32 vCPUs (AMD EPYC).", "r²SCAN band edges, in the primitive cell, 2 runs (2 atoms): 6 to 14 s each on 32 vCPUs (AMD EPYC).", "HSE06 relaxation, in the main cell, 11 runs: 7 to 18 s each on one H100.", "r²SCAN single point, in the main cell on 2×2×2 k-points, 12 runs: 87 to 302 s each on 16 vCPUs (AMD EPYC).", "r²SCAN single point, in the main cell, 5 runs: 56 to 130 s each on 8 vCPUs (AMD EPYC).", "r²SCAN relaxation, in the large cell: 113 s on 32 vCPUs (AMD EPYC).", "r²SCAN relaxation, in the large cell, 2 runs: 9 to 12 s each on one H100."]}